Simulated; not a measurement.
{"formula": "BaBe2Si2O7", "space_group": "Pnma", "property": "band gap", "method": {"name": "HSE06, without phonons or spin–orbit coupling, but for the values that name the coupling", "program": "dft"}, "notes": ["HSE06's band edges were sought on its k-mesh, at points where the ground state's bands lie at or near their edges, and where its own levels pointed to a narrower gap. So a place that symmetry doesn't fix is usually taken from those bands, and is only rough.", "Coordinates of k are in the reciprocal axes of the conventional cell."], "structure": {"cell": {"a": 9.812, "b": 11.677, "c": 4.676}, "sites": [["Ba", "4c", 0.1517, 0.25, 0.2492], ["Be", "8d", 0.1627, 0.0007, 0.7013], ["Si", "8d", 0.0884, 0.6217, 0.199], ["O", "4c", 0.3548, 0.25, 0.7937], ["O", "8d", 0.0702, 0.1143, 0.7172], ["O", "8d", 0.108, 0.6126, 0.857], ["O", "8d", 0.1878, 0.5292, 0.3571]], "relaxed_in": "r²SCAN", "starting_structure": "a measured one from the Crystallography Open Database"}, "values": {"band_gap_eV": 7.6, "gap_type": "indirect, but nearly direct", "valence_top_at": "near k = (0, 0, 0.22)", "conduction_bottom_at": "Γ", "least_direct_gap_eV": 7.61, "least_direct_gap_at": "Γ", "band_gap_with_spin_orbit_eV": 7.6}, "ground_state": {"method": "r²SCAN", "program": "dft", "energy_above_hull_meV_per_atom": 0, "band_gap_eV": 6.58, "magnetic_order": "none"}, "notes_on_the_results": {"notes": ["At their nearest, the two edges' k-points lie 0.30 Å⁻¹ apart.", "Spin–orbit coupling doesn't change the gap in r²SCAN on this structure, and so is taken not to change HSE06's."], "on_the_method": {"known_error": "In our tests on 19 crystals other than halides to which it gave over 6 eV, HSE06 missed the measured gap, mostly an edge of absorption, by 0.65 eV on average, and was usually too narrow."}}, "run_times": {"this_property": ["HSE06 single point with band energies (48 atoms, 12 k-points, bands at 5 k-points): 34 s on 16 vCPUs (AMD EPYC).", "r²SCAN+SOC single point with band energies (48 atoms, 16 k-points, with a search for the band edges over many further k-points): 38 s on 16 vCPUs (AMD EPYC).", "Together these used 19 vCPU-minutes.", "Of these, the runs added for a study of the band edges with spin–orbit coupling (methods run: r²SCAN+SOC) used 10 vCPU-minutes.", "A calculation may also rest on runs that weren't added for it."]}}